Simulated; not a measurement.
{"formula": "MoCoAs", "space_group": "Pnma", "property": "magnetic ground state among collinear orders", "method": {"name": "r²SCAN", "program": "dft", "known_error": "On metals of V to Ni other than oxides and halides in our tests, it told rightly whether a magnet has a net moment or is an antiferromagnet in 82 of 96, made strong magnets' net moments 14% too large on average, and gave moments to 13 of 22 that have no magnetic order. Its competing phases and elements may have used any of our builds. Put on one zero, their energies agreed within 0.13 meV per atom in nine of ten, but about one magnetic run in fifty ended in another state."}, "notes": ["The moments are spins alone, and a site's is that within a sphere whose radius is about 0.4 of its atom's shortest bond.", "The polarisation is averaged over about 0.1 eV.", "Moments that are too large can reverse the polarisation's sign, as they do in iron.", "r²SCAN puts the magnetic metals Cr, Fe and Co too low in energy beside many of their compounds, so one that has been made can seem unstable, most of all where that element is among its competing phases.", "In our tests r²SCAN made most magnetic metals' net moments too large, a few by over half. A weak moment can be several times too large, and even a large one may not be real."], "caution": "Some of these results are doubtful; see the notes after them.", "values": {"magnetic_order": "ferrimagnetic", "kind_of_order_is_decided_in_this_method": true, "net_moment_μB_per_formula_unit": 0.07, "magnetisation_T": 0.019, "site_moments_μB": {"Mo": -0.46, "Co": 0.72}, "spin_polarisation_at_fermi_level_percent": 37, "list_of_orders": [{"order": "the ground state's order (spins opposed in all of the Co–Mo pairs at 2.79 Å and all at 2.83 Å)", "energy_meV_per_magnetic_atom": 0}, {"order": "spins opposed in all of the Co–Mo pairs at 2.79 Å and none at 2.83 Å", "energy_meV_per_magnetic_atom": 19.7}, {"order": "no moments", "energy_meV_per_magnetic_atom": 26}]}, "structure": {"cell": {"a": 6.032, "b": 3.821, "c": 6.912}, "sites": [["Mo", "4c", 0.0256, 0.25, 0.1683], ["Co", "4c", 0.147, 0.25, 0.5632], ["As", "4c", 0.2724, 0.25, 0.8779]], "relaxed_in": "r²SCAN", "starting_structure": "a calculated one, made by putting other elements into a structure from the Materials Project or the Crystallography Open Database and relaxing it with the learned potential PET-OMat"}, "ground_state": {"method": "r²SCAN", "program": "dft", "energy_above_hull_meV_per_atom": 94}, "notes_on_the_results": {"notes": ["By their coarse meshes of k-points, the list's energies can be several meV off.", "Spins are parallel out to 2.75 Å, and opposed in all of the Co–Mo pairs at 2.79 Å and in all at 2.83 Å.", "This is the lowest state found from 53 collinear starts. The list's distances and energies, per Mo or Co atom, are from rougher runs with fewer k-points, on the structure relaxed from parallel spins. Some spins of a parallel start turned over by themselves, so there is no relaxed parallel state to compare with."]}}